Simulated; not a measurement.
{"formula": "ScMg2Sn2", "space_group": "Cmcm", "property": "plasma frequency and Fermi velocity", "method": {"name": "r²SCAN", "program": "The DFT code and BoltzTraP2 26.3.1", "known_error": "In our tests on 28 metals, its plasma frequencies missed the measured ones by 13% in the median and were mostly too high, most of all in the magnets Fe and FeSn, at 1.7 and 2.6 times the measured."}, "notes": ["BoltzTraP2 interpolated the bands from 1076 irreducible k-points. The sums over the Fermi surface are at 300 K, without spin–orbit coupling. The plasma frequency is Drude's, unscreened. All electrons are taken to have one mean free path λ, which isn't calculated. Correlations that make electrons heavier are left out."], "values": {"plasma_frequency_eV": 4.25, "rms_fermi_velocity_1e5_m_per_s": 7.0, "resistivity_times_mean_free_path_1e-16_ohm_m2": 20.3, "lowest_plasma_frequency_eV": 3.53, "highest_plasma_frequency_eV": 4.75, "resistivity_times_mean_free_path_along_best_axis_1e-16_ohm_m2": 17.3, "resistivity_times_mean_free_path_along_worst_axis_1e-16_ohm_m2": 27.7}, "structure": {"cell": {"a": 4.331, "b": 24.293, "c": 4.324}, "sites": [["Sc", "4c", 0, 0.1544, 0.25], ["Mg", "4c", 0, 0.5483, 0.25], ["Mg", "4c", 0, 0.9523, 0.25], ["Sn", "4c", 0, 0.3684, 0.25], ["Sn", "4c", 0, 0.7495, 0.25]], "relaxed_in": "r²SCAN", "starting_structure": "a calculated one from the Alexandria database"}, "ground_state": {"method": "r²SCAN", "program": "dft", "energy_above_hull_meV_per_atom": 119, "magnetic_order": "none"}, "notes_on_the_results": {"notes": ["The plasma frequency is 4.75 eV along c, 4.39 along a and 3.53 along b, with a root mean square of 4.25. On their own k-mesh, these sums have 0.32 states per eV and atom at the Fermi level.", "The resistivity times λ is 17.3 × 10⁻¹⁶ Ω m² along c, 18.6 along a and 27.7 along b, with a harmonic mean of 20.3."]}, "run_times": {"this_property": ["r²SCAN single point with band energies, 7 runs (10 atoms, 243 k-points): from 10 s (bands at 162 k-points) to 33 s (bands at 1,076 k-points) on 16 vCPUs (AMD EPYC), summing to 1.9 min.", "BoltzTraP2, band interpolation and Boltzmann transport, 4 runs (10 atoms, 6 bands): from 4 s (75 irreducible k-points) to 9 s (1,076 irreducible k-points) on 4 vCPUs (AMD EPYC), summing to 24 s.", "Together these used 32 vCPU-minutes."]}}